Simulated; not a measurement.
{"formula": "AgPdSn2F11", "space_group": "C2/m", "property": "effective masses", "method": {"name": "r²SCAN without spin–orbit coupling or phonons, as the bare bands' conductivity masses, averaged over each edge's carriers at 300 K", "program": "The DFT code and BoltzTraP2 26.3.1", "known_error": "We have no test on magnets or on bands as narrow as its electrons' and holes', whose masses depend strongly on the functional, and whose real carriers often hop as small polarons."}, "notes": ["A carrier's mass is the harmonic mean over directions.", "The distance to the next band is the least at one k-point, among the states within 0.1 eV of the edge.", "Spin–orbit coupling on its heavy atoms can change the masses markedly.", "The moments are held in their order, which a real crystal may have lost at 300 K. Another order, even of nearly the same energy, can halve or double a heavy mass.", "Values are capped at 50 mₑ. A heavier mass is only rough, and the interpolation's noise can make it far too light.", "The remaining notes are on the crystal's structure and ground state.", "r²SCAN can choose the wrong magnetic order, or give one to a crystal that really has none."], "caution": "Some of these results are doubtful; see the notes after them.", "structure": {"cell": {"a": 9.207, "b": 6.917, "c": 7.738, "beta": 114.21}, "sites": [["Ag", "2a", 0, 0, 0], ["Pd", "2c", 0, 0, 0.5], ["Sn", "4i", 0.491, 0, 0.7629], ["F", "2d", 0, 0.5, 0.5], ["F", "4g", 0, 0.336, 0], ["F", "4i", 0.2587, 0, 0.666], ["F", "4i", 0.2802, 0, 0.1246], ["F", "8j", 0.0234, 0.215, 0.3084]], "relaxed_in": "r²SCAN", "starting_structure": "a calculated one from the Open Quantum Materials Database"}, "values": {"electron_mass_mₑ": 7.5, "electron_masses_by_direction_mₑ": {"at 11° from [101]": 4.7, "along b": 8.6, "along [10−1]": 14}, "electron_density_of_states_mass_mₑ": 5.0, "effective_density_of_conduction_states_at_300_K_per_cm3": 2.8e+20, "distance_to_the_next_conduction_band_of_its_spin_eV": 0.22, "hole_mass_mₑ": 5.2, "hole_masses_by_direction_mₑ": {"along b": 1.9, "at 10° from the normal to the bc plane": 18, "at 10° from c": "over 50"}, "hole_density_of_states_mass_mₑ": 12, "effective_density_of_valence_states_at_300_K_per_cm3": 1.1e+21, "distance_to_the_next_valence_band_of_its_spin_eV": 0.0}, "ground_state": {"method": "r²SCAN", "program": "dft", "energy_above_hull_meV_per_atom": 23, "magnetic_order": "antiferromagnetic"}, "notes_on_the_results": {"notes": ["Holes: 1.94 mₑ along b, 18.5 at 10° from the normal to the bc plane and 100 at 10° from c, with a harmonic mean of 5.19. Their density-of-states mass, with all bands and valleys, is 12.4 mₑ. At the edge's own wavevector, the next band of its spin lies 0.02 eV lower. Among the states within 0.1 eV of the edge, that vertical distance falls to zero.", "The gap of these bands, 0.87 eV, is well under HSE06's, 2.50, so their edges may be other states than the real ones, or have other shapes.", "The magnetic cell is twice as large as the crystal's primitive cell. That folds the bands, so the next band can be the same one, brought from another wavevector.", "The remaining notes are on the crystal's structure and ground state.", "Without a U, the gap in r²SCAN of a compound with moments on an open d shell can be several times too narrow."]}, "run_times": {"this_property": ["r²SCAN single point with band energies, 5 runs (30 atoms, 96 k-points, spin-polarised): from 45 s (bands at 37 k-points) to 1.9 min (bands at 320 k-points) on 16 vCPUs (AMD EPYC), summing to 7.7 min.", "BoltzTraP2, band interpolation and Boltzmann transport (30 atoms, 8 bands, 509 irreducible k-points): 5 s on 4 vCPUs (Intel Xeon).", "Together these used 2.0 vCPU-hours."]}}